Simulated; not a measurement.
{"formula": "Rb4Ta2S11", "space_group": "Pca2_1", "property": "Bader charges", "method": {"name": "r²SCAN+rVV10, with Bader's analysis of the density", "program": "our DFT code", "known_error": "In our tests on over 100 crystals, our DFT code's and VASP's mean charges of an element differed by 0.01 e in the median, and by about 0.3 e at most, in perchlorates, where our DFT code's match a calculation with all the electrons."}, "notes": ["Sites are numbered by element in the order of the structure's list, and are given only where an element's atoms differ by 0.05 e or more.", "A Bader charge is not an oxidation state: in a salt it's usually smaller, and in an alloy it also counts how the atoms share the space.", "Our own script averages the atoms' charges, and gives any maximum of the density on a bond between two like atoms of a non-metal or metalloid to those atoms.", "The values leave out spin–orbit coupling.", "The remaining notes are on the crystal's structure and ground state.", "The gap in r²SCAN+rVV10 is typically 20 to 30% too narrow, by our tests."], "structure": {"cell": {"a": 13.383, "b": 7.676, "c": 18.042}, "sites": [["Rb", "4a", 0.0405, 0.2006, 0], ["Rb", "4a", 0.0784, 0.1804, 0.3008], ["Rb", "4a", 0.21, 0.808, 0.1518], ["Rb", "4a", 0.2307, 0.6552, 0.9006], ["Ta", "4a", 0.0715, 0.2613, 0.7457], ["Ta", "4a", 0.1244, 0.2151, 0.5588], ["S", "4a", 0.0238, 0.4681, 0.6453], ["S", "4a", 0.0327, 0.0347, 0.6513], ["S", "4a", 0.0413, 0.751, 0.0046], ["S", "4a", 0.0663, 0.4087, 0.4562], ["S", "4a", 0.0718, 0.7457, 0.3096], ["S", "4a", 0.1067, 0.5727, 0.7323], ["S", "4a", 0.1692, 0.023, 0.8012], ["S", "4a", 0.1885, 0.2629, 0.8519], ["S", "4a", 0.1925, 0.9969, 0.4935], ["S", "4a", 0.2493, 0.2416, 0.6609], ["S", "4a", 0.2365, 0.4183, 0.0743]], "relaxed_in": "r²SCAN+rVV10", "starting_structure": "a calculated one from the Materials Project"}, "values": {"mean_charges_e": {"Rb": 0.84, "Ta": 2.12, "S": -0.69}, "charges_of_unlike_sites_e": {"S1": -0.52, "S2": -1.08, "S3": -0.57, "S4": -0.57, "S5": -1.01, "S6": -0.58, "S7": -0.55, "S8": -0.58, "S9": -1.01, "S10": -0.57, "S11": -0.56}, "mean_basin_volumes_Å3": {"Rb": 27.7, "Ta": 12.0, "S": 29.8}}, "ground_state": {"method": "r²SCAN+rVV10", "program": "our DFT code", "energy_above_hull_meV_per_atom": 3, "magnetic_order": "none"}, "run_times": {"this_property": ["Our DFT code, r²SCAN+rVV10 single point with Bader charges (68 atoms, 30 k-points): 2.8 min on 16 vCPUs (Intel Xeon)."]}}